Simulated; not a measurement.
{"formula": "Nb2AuN", "space_group": "Cmcm", "property": "plasma frequency and Fermi velocity", "method": {"name": "r²SCAN", "program": "The DFT code and BoltzTraP2 26.3.1", "known_error": "In our tests on 28 metals, its plasma frequencies missed the measured ones by 13% in the median and were mostly too high, most of all in the magnets Fe and FeSn, at 1.7 and 2.6 times the measured."}, "notes": ["BoltzTraP2 interpolated the bands from 797 irreducible k-points. The sums over the Fermi surface are at 300 K, without spin–orbit coupling. The plasma frequency is Drude's, unscreened. All electrons are taken to have one mean free path λ, which isn't calculated. Correlations that make electrons heavier are left out."], "structure": {"cell": {"a": 3.031, "b": 17.071, "c": 4.425}, "sites": [["Nb", "4c", 0, 0.1128, 0.25], ["Nb", "4c", 0, 0.2924, 0.25], ["Au", "4c", 0, 0.4547, 0.25], ["N", "4c", 0, 0.7008, 0.25]], "relaxed_in": "r²SCAN", "starting_structure": "a calculated one from the Alexandria database"}, "values": {"plasma_frequency_eV": 3.79, "rms_fermi_velocity_1e5_m_per_s": 4.03, "resistivity_times_mean_free_path_1e-16_ohm_m2": 14.8, "lowest_plasma_frequency_eV": 2.11, "highest_plasma_frequency_eV": 4.59, "resistivity_times_mean_free_path_along_best_axis_1e-16_ohm_m2": 10.2, "resistivity_times_mean_free_path_along_worst_axis_1e-16_ohm_m2": 47.7}, "ground_state": {"method": "r²SCAN", "program": "dft", "energy_above_hull_meV_per_atom": 59, "magnetic_order": "none"}, "notes_on_the_results": {"notes": ["The plasma frequency is 4.59 eV along a, 4.18 along c and 2.11 along b, with a root mean square of 3.79. On their own k-mesh, these sums have 0.48 states per eV and atom at the Fermi level.", "The resistivity times λ is 10.2 × 10⁻¹⁶ Ω m² along a, 11.9 along c and 47.7 along b, with a harmonic mean of 14.8."]}, "run_times": {"this_property": ["r²SCAN single point with band energies (8 atoms, 450 k-points, bands at 125 k-points): 21 s on 4 vCPUs (Intel Xeon).", "r²SCAN single point with band energies, 4 runs (8 atoms, 450 k-points): from 8 s (bands at 797 k-points) to 19 s (bands at 320 k-points) on 16 vCPUs, summing to 52 s.", "BoltzTraP2, band interpolation and Boltzmann transport, 3 runs (8 atoms, 5 bands): from 3 s (125 irreducible k-points) to 6 s (797 irreducible k-points) on 4 vCPUs (AMD EPYC), summing to 14 s.", "Together these used 16 vCPU-minutes."]}}